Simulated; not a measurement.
{"fragment": "CO", "formula": "CO", "covered_by": "CO*, 4 in the cell, or 3.6 a nm²", "face": "CoSi₂(111)", "about": "Part of a network of reactions for the thermal atomic layer deposition of CoSi2 on itself. The slab was cut from the crystal at rev-vdW-DF2's lattice (a = 5.349 Å), and is 10.7 Å thick, with its lowest 50% of atoms held and Si outermost. In rev-vdW-DF2 it had the lowest surface energy of 18 endings of 9 low-index faces that aren't polar, each in its smallest cell, at chemical potentials midway between those of the film's equilibria with its two neighbouring solids. In rev-vdW-DF2's tests of this slab with Cl, CO and an adatom, a finer k-mesh than the energies' moved an energy of adsorption by up to 0.02 eV (1.6%), a wider cell (where the site was the same) by 0.01 eV (1.2%), and more held layers by 0.09 eV (7.5%), where the percentages are of those energies' mean size.", "method": "Plane-wave PAW DFT in our DFT code. rev-vdW-DF2 made the structures and vibrations, from starts that learned potentials proposed, and r²SCAN+rVV10, optB88-vdW and RPBE are single points on those structures. optB88-vdW is close kin to rev-vdW-DF2, so their agreement shows little. RPBE has no dispersion, so it binds large fragments too weakly, to the slab and to each other. A star marks what is adsorbed. Energies are electronic, with no zero-point energy unless they say so. PET-MAD ran with D3 dispersion. The slab is Co36Si72, with its lowest 54 atoms held, in a cell of 1.12 nm² by 27.5 Å, with a dipole correction. Its k-mesh is 2×2 shifted for structures and 3×3 shifted for energies, which are extrapolated from a Gaussian smearing of 0.2 eV. Each energy had a search for lower electronic states. rev-vdW-DF2's also tested for a magnet, and the other methods have spin only where it found one. In a bond or a structure the slab's atoms are marked (s) and the layer's (l), and z is from the slab's highest atom under the layer alone. Atoms count as bonded within 1.22 times the sum of their covalent radii plus 0.1 Å, and hollows of different stacking aren't told apart. Wavenumbers are with the slab held still, so by the reduced mass the stretch of a bond to one of its atoms is too low, by up to about half where that atom is much the lighter. The layer is held still too, so the stretch of a heavy atom's bond to one of its light atoms can be several times too low. The layer's copies are spectators, and whatever the equation names is added to them. Every structure has that same count, which stay whole on the slab but are arranged anew, and its energy is taken against the layer alone, as its own search arranged it, which needn't be the lowest way. What is added can squeeze the spectators into the rest of a small cell, which can cost more than on a wide face at this coverage. Only a metal atom that is added, bare or in a complex, may bond to spectators, and not if one of its ligands is their like. Any other bond to one counts as another species, and so as another step. Whether such a layer would form, or last at a process's temperature, isn't tested here.", "the_layer_alone_in_rev-vdW-DF2": {"copies_by_their_bonds": {"C to 1 Co": 4}}, "known_errors": ["Against 9 binding energies of H, O and small molecules on Ru, Rh and Ir, derived from measurements, the mean absolute error was 0.33 eV (29% of the mean size) in rev-vdW-DF2, 0.49 (43%) in r²SCAN+rVV10, 0.33 (29%) in optB88-vdW and 0.29 (25%) in RPBE. In rev-vdW-DF2, all of them were too strong. RPBE's error is mostly that of NH₃ and two alkanes, which it binds too weakly or not at all. In rev-vdW-DF2, 7 differences between them of over 0.2 eV (0.61 on average) were 25% off, and 100% had the right sign. So rev-vdW-DF2 missed our pass mark (0.2 eV and 25%, with differences under 50% off and 85% right in sign). Trends between faces are barely tested. No measured case had a halogen, a precursor or a large ligand, or was on Mo or a compound.", "That check is of clean faces. Among spectators only two values were checked, water's binding among O on Ru and CO's barrier to burning among O on Rh (with 0.44 of a layer, against the measured 0.5), and the mean absolute error was 0.18 eV (20% of the mean size) in rev-vdW-DF2, 0.33 (37%) in r²SCAN+rVV10, 0.18 (21%) in optB88-vdW and 0.27 (30%) in RPBE. These are too few for a pass.", "A lower arrangement may exist. A fragment that is no step's reactant has seldom had such a start.", "Of 161 random states and tops on covered faces, a search twice as long from another seed found one lower by over 0.1 eV for 29 (18%), by 1.12 eV at most, and only a higher one for 25. It found one for 1 of the 2 that had none.", "In 14 random cases with no spin in the narrower cells, VASP's r²SCAN+rVV10 gave the saddles' heights over their two ends within 0.008 eV of this program's on average (1.0% of their mean size), and 0.04 eV at worst."], "search": "The learned potential PET-MAD relaxed 65 starts, and then 32 changes to the lowest. Another learned potential relaxed the lowest again. DFT relaxed 3 of the proposed structures.", "reaction": "CO(g) → CO*", "its_energy_eV": {"covered": {"rev-vdW-DF2": -0.91, "r²SCAN+rVV10": -1.06, "optB88-vdW": -0.85, "RPBE": -0.54, "range": "0.52 eV, 62% of their mean size (0.21 eV without RPBE)", "signs": "agree"}, "clean": {"rev-vdW-DF2": -1.53, "r²SCAN+rVV10": -1.75, "optB88-vdW": -1.45, "RPBE": -1.16}}, "rise_from_the_clean_face_eV": {"rev-vdW-DF2": 0.62, "r²SCAN+rVV10": 0.69, "optB88-vdW": 0.59, "RPBE": 0.63, "range": "0.10 eV, 16% of their mean size (0.10 eV without RPBE)", "signs": "agree"}, "in_rev-vdW-DF2": {"bonded": "C to 1 Co", "bonded_on_the_clean_face": "C to 1 Co", "bonds_to_the_slab_Å": {"C1–Co(s)": [1.74]}, "own_bonds_Å": {"C1–O2": 1.16}, "bader_charge_e": -0.29, "bader_charges_e": {"C1": 0.8, "O2": -1.09}, "work_function_eV": {"the_layer_alone": 5.38, "with_it": 5.41}, "wavenumbers_cm-1": "70 74 418 428 455 1954", "to_the_nearest_spectators_Å": ["C1–C(l) 3.73", "C1–C(l) 3.85", "C1–C(l) 6.47"], "structure_Å": "C1 0.00 0.00 1.48; O2 0.04 0.01 2.64; Co(s) -0.07 -0.01 -0.27; C(l) 1.83 3.25 1.48; C(l) -3.85 -0.03 1.50; C(l) 5.57 3.30 1.48"}, "run_times": ["a search for a fragment's layers with the learned potential PET-MAD (144 atoms): 5,457 s on 16 vCPUs (AMD EPYC).", "anneals by molecular dynamics, and relaxations with a learned potential, and not DFT (116 atoms): 148 s on one shared H100.", "relaxations with a learned potential, and not DFT, 2 runs (116 to 118 atoms): 1 to 2 s each on one shared H100.", "rev-vdW-DF2 relaxation of a slab in our DFT code, 7 runs (116 to 118 atoms): 66 to 134 s each on 16 vCPUs (AMD EPYC, Intel Xeon).", "rev-vdW-DF2 single point on a slab in our DFT code, with a search for lower electronic states, 3 runs (116 to 118 atoms): 50 to 387 s each on 16 vCPUs (AMD EPYC, Intel Xeon).", "a search for a fragment's poses with the learned potential PET-MAD (110 atoms): 304 s on 16 vCPUs (AMD EPYC).", "a search for a fragment's poses among spectators with the learned potential PET-MAD (118 atoms): 301 s on 16 vCPUs (Intel Xeon).", "r²SCAN+rVV10 single point on a slab in our DFT code, with a search for lower electronic states, 2 runs (116 to 118 atoms): 226 to 239 s each on 16 vCPUs (AMD EPYC, Intel Xeon).", "optB88-vdW single point on a slab in our DFT code, with a search for lower electronic states, 2 runs (116 to 118 atoms): 78 to 119 s each on 16 vCPUs (AMD EPYC, Intel Xeon).", "RPBE single point on a slab in our DFT code, with a search for lower electronic states, 2 runs (116 to 118 atoms): 49 to 102 s each on 16 vCPUs (AMD EPYC).", "rev-vdW-DF2 force constants of an adsorbate by finite differences in our DFT code (118 atoms): 621 s on 16 vCPUs (Intel Xeon)."]}